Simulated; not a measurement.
{"formula": "Ba8PdGa2", "space_group": "C2/m", "property": "plasma frequency and Fermi velocity", "method": {"name": "r²SCAN+rVV10", "program": "The DFT code and BoltzTraP2 26.3.1", "known_error": "In our tests on 28 metals, its plasma frequencies missed the measured ones by 13% in the median and were mostly too high, most of all in the magnets Fe and FeSn, at 1.7 and 2.6 times the measured."}, "notes": ["BoltzTraP2 interpolated the bands from 842 irreducible k-points. The sums over the Fermi surface are at 300 K, without spin–orbit coupling. The plasma frequency is Drude's, unscreened. All electrons are taken to have one mean free path λ, which isn't calculated. Correlations that make electrons heavier are left out.", "These are the figures of the magnetic order that is given, and can change much with that order.", "The remaining notes are on the crystal's structure and ground state.", "r²SCAN+rVV10 can give a metal moments that are too large, or that the real one lacks, and can choose the wrong order."], "caution": "The crystal's structure or ground state is in some doubt; see the notes after the results.", "values": {"plasma_frequency_eV": 1.38, "rms_fermi_velocity_1e5_m_per_s": 2.43, "resistivity_times_mean_free_path_1e-16_ohm_m2": 69.5, "lowest_plasma_frequency_eV": 0.82, "highest_plasma_frequency_eV": 1.95, "resistivity_times_mean_free_path_along_best_axis_1e-16_ohm_m2": 39.8, "resistivity_times_mean_free_path_along_worst_axis_1e-16_ohm_m2": 144, "spin_polarisation_of_current_percent": 3}, "structure": {"cell": {"a": 26.002, "b": 4.503, "c": 9.139, "beta": 90.74}, "sites": [["Ba", "4i", 0.1171, 0, 0.5213], ["Ba", "4i", 0.1214, 0, 0.9941], ["Ba", "4i", 0.2499, 0, 0.2611], ["Ba", "4i", 0.4862, 0, 0.7638], ["Pd", "2a", 0, 0, 0], ["Ga", "4i", 0.3482, 0, 0.7349]], "relaxed_in": "r²SCAN+rVV10", "starting_structure": "a calculated one from the Alexandria database"}, "ground_state": {"method": "r²SCAN+rVV10", "program": "dft", "energy_above_hull_meV_per_atom": 38, "magnetic_order": "ferrimagnetic", "kind_of_order_is_decided_in_this_method": false}, "notes_on_the_results": {"notes": ["The plasma frequency is 1.95 eV along b, 1.11 at 14° from c and 0.82 at 14° from the normal to the bc plane, with a root mean square of 1.38.", "The resistivity times λ is 39.8 × 10⁻¹⁶ Ω m² along b, 90.0 at 20° from c and 144 at 2° from [101], with a harmonic mean of 69.5.", "The mean plasma frequency is 0.99 eV for the majority spin and 0.96 eV for the minority spin, which add in squares. In these sums the two spins have 0.27 and 0.33 states per eV and atom, with root-mean-square velocities of 2.61 and 2.27 × 10⁵ m/s. With one relaxation time, the current's spin polarisation is 3%, in favour of the majority spin.", "The remaining notes are on the crystal's structure and ground state.", "The magnetic order is undecided, since a rougher run with opposed spins, which are slight within the atomic spheres, ended near or below parallel spins and wasn't followed up.", "In its magnetic order, a distortion shifts atoms by up to 0.02 Å, which is averaged out in the structure that is given."]}, "run_times": {"this_property": ["r²SCAN+rVV10 single point with band energies, 7 runs (11 atoms, 288 k-points, spin-polarised): from 2.8 min (bands at 46 k-points) to 4.9 min (bands at 842 k-points) on 16 vCPUs (AMD EPYC), summing to 27 min.", "BoltzTraP2, band interpolation and Boltzmann transport, 4 runs (11 atoms, 14 bands): from 3 s (46 irreducible k-points) to 5 s (842 irreducible k-points) on 4 vCPUs (AMD EPYC), summing to 15 s.", "Together these used 7.1 vCPU-hours."]}}